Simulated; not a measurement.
{"formula": "Rb2MgHf2Se6", "space_group": "C2/m", "property": "refractive index and optical absorption", "method": {"name": "r²SCAN+rVV10 by independent particles, moved to HSE06's gap, without excitons, local fields, phonons or spin–orbit coupling", "program": "dft", "known_error": "In our tests on 54 crystals with direct gaps over 1.2 eV, it missed the refractive index measured below the gap by 3% on average, while Abbe numbers were about a quarter too high, and absorption near the edge was often only half the measured."}, "notes": ["The onsets share the error of HSE06's gap. In our tests on 150 semiconductors to which it gave 1 to 4 eV, HSE06 missed the measured gap by 0.3 eV on average, and was up to about 1 eV too narrow in ionic ones.", "Coordinates of k are in the reciprocal axes of the conventional cell.", "The remaining notes are on the crystal's structure and ground state.", "The gap in r²SCAN+rVV10 is typically 20 to 30% too narrow, by our tests.", "With spin–orbit coupling a gap in r²SCAN+rVV10 is usually too narrow, so it needn't be nearer the real one than the gap without."], "caution": "Some of these results are doubtful; see the notes after them.", "values": {"refractive_index_at_long_wavelengths": 2.45, "electronic_permittivity": 6.0, "refractive_index_at_589_nm": 2.71, "refractive_index_at_589_nm_by_polarisation": {"perpendicular to the ab plane": 2.45, "along a": 2.82, "along b": 2.84}, "birefringence_at_long_wavelengths": 0.228, "birefringence_at_589_nm": 0.391, "abbe_number": null, "onset_of_direct_absorption_at_1_per_μm_eV": 2.75, "onset_above_band_gap_eV": 0.6, "onset_of_direct_absorption_at_10_per_μm_eV": 2.94, "direct_absorption_at_589_nm_per_μm": 0, "efficiency_of_an_ideal_solar_cell_0.5_μm_thick_by_direct_absorption_percent": 6.1}, "structure": {"cell": {"a": 6.726, "b": 11.644, "c": 8.347, "beta": 105.14}, "sites": [["Rb", "4g", 0, 0.164, 0], ["Mg", "2c", 0, 0, 0.5], ["Hf", "4h", 0, 0.3331, 0.5], ["Se", "4i", 0.284, 0, 0.312], ["Se", "8j", 0.2317, 0.1697, 0.6867]], "relaxed_in": "r²SCAN+rVV10", "starting_structure": "a calculated one from the Alexandria database"}, "ground_state": {"method": "r²SCAN+rVV10", "program": "dft", "energy_above_hull_meV_per_atom": 0, "magnetic_order": "none"}, "notes_on_the_results": {"notes": ["Every transition is moved up by 0.47 eV, which makes the least direct gap 2.65 eV, as in HSE06. The band gap in HSE06 is 2.15 eV, and without phonons nothing is absorbed between the two.", "The transition across r²SCAN+rVV10's least direct gap, at the zone-boundary point k = (0.5, 0.5, −0.5), is forbidden or nearly so: its Kane energy 2|p|²/m is under 0.01 eV. The first transition at that point whose mean Kane energy is 1 eV or more lies 0.81 eV higher.", "Some polarisation reaches 1 per μm at 2.73 eV, and at 2.95 eV all of them do, a spread of 0.22 eV. The first polarisation lies along a and the last perpendicular to the ab plane, 89° apart.", "Up to 10 eV, the mean ε₂, smoothed by 0.1 eV, has peaks of 8.2 at 3.2 eV, 6.9 at 6.3 eV and 6.7 at 7.8 eV.", "The mean index rises by 0.3155 from 656 to 486 nm, for an Abbe number of 5.4, which doesn't count, since the crystal absorbs at or near those wavelengths.", "Sunlight (AM1.5G) offers 11.5 mA/cm² above the band gap of 2.15 eV, of which a film 500 nm thick on a mirror, with no reflection at its front, absorbs 3.6 by direct transitions. With only the radiative loss of a perfect absorber with that gap, a film's efficiency would be 6.1%. With so indirect a gap a real film also absorbs with a phonon's help, as silicon does, and could be far more efficient.", "Spin–orbit coupling, which is left out, narrows the least direct gap by 0.12 eV, and may move the onsets by as much."]}, "run_times": {"this_property": ["HSE06 single point with band energies (11 atoms, 30 k-points, bands at 5 k-points): 20 s on 16 vCPUs (AMD EPYC).", "r²SCAN+rVV10 single point with independent-particle optics (11 atoms, 63 k-points, 155 bands, k·p interpolation between the k-points): 3.5 min on 4 vCPUs (Intel Xeon).", "r²SCAN+rVV10 single point with independent-particle optics (11 atoms, 63 k-points, 1 k-point for the optics, 31 empty bands): 94 s on 4 vCPUs (Intel Xeon).", "Together these used 26 vCPU-minutes."]}}